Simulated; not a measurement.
{"formula": "Pd3SbO8", "space_group": "R-3m", "property": "band gap", "method": {"name": "HSE06, without phonons or spin–orbit coupling", "program": "dft", "known_error": "In our tests HSE06 and r²SCAN disagreed on which magnets are half-metals, as on Co₂MnSi and Co₂FeSi, and we have no test of one spin's gap against measurement."}, "notes": ["HSE06 exaggerates a metal's splitting of the spins, and can make a half-metal of one that really has no such gap, or no moments.", "The calculation keeps the crystal's symmetry, so it could miss a gap that needs orbitals or charges to order, or atoms to pair.", "Spin–orbit coupling, which is left out, can open a gap in a partly filled 4d or 5d shell.", "The remaining notes are on the crystal's structure and ground state.", "Without a U, r²SCAN can turn an insulating oxide or halide with moments into a metal.", "r²SCAN can give a metal moments that are too large, or that the real one lacks, and can choose the wrong order."], "caution": "The crystal's structure or ground state is in some doubt; see the notes after the results.", "structure": {"cell": {"a": 6.105, "c": 15.142}, "sites": [["Pd", "9d", 0.5, 0, 0.5], ["Sb", "3a", 0, 0, 0], ["O", "6c", 0, 0, 0.2293], ["O", "18h", 0.146, 0.854, 0.0856]], "relaxed_in": "r²SCAN", "starting_structure": "a calculated one, made by putting other elements into a structure from the Materials Project or the Crystallography Open Database and relaxing it with the learned potential PET-OMat"}, "values": {"band_gap_eV": 0.0, "gap_of_one_spin_eV": 2.94, "sizes_of_the_largest_moments_within_atomic_spheres_μB": {"Pd": 0.21}}, "ground_state": {"method": "r²SCAN", "program": "dft", "energy_above_hull_meV_per_atom": 109, "band_gap_eV": 0.0, "band_gap_with_spin_orbit_eV": 0.0, "magnetic_order": "ferromagnetic", "kind_of_order_is_decided_in_this_method": false}, "notes_on_the_results": {"notes": ["It is a half-metal in HSE06: the minority spin has a gap of 2.94 eV, with the Fermi level about 2.6 eV above the gap's lower edge.", "In r²SCAN it isn't a half-metal.", "The remaining notes are on the crystal's structure and ground state.", "The magnetic order is undecided, since the lowest states are too close to rank with confidence.", "The ground state's Fermi level lies about 0.6 eV above a gap of about 1.2 eV, with 1 electron between them for every 12 atoms."]}, "run_times": {"this_property": ["HSE06 single point with band energies (12 atoms, 108 k-points, bands at 6 k-points, spin-polarised): 4.3 min on 16 vCPUs (AMD EPYC).", "PBEsol+U single point (12 atoms, 16 k-points, spin-polarised): 2 s on 4 vCPUs (AMD EPYC 9R45).", "HSE06 single point (12 atoms, 108 k-points, spin-polarised): 1.7 min on 16 vCPUs (Intel Xeon).", "Together these used 96 vCPU-minutes."]}}